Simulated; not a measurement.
{"formula": "Ba2MgUO6", "space_group": "Fm-3m", "property": "effective masses", "method": {"name": "r²SCAN without spin–orbit coupling or phonons, as the bare bands' conductivity masses, averaged over each edge's carriers at 300 K", "program": "The DFT code and BoltzTraP2 26.3.1"}, "notes": ["The distance to the next band is the least at one k-point, among the states within 0.1 eV of the edge.", "Values are capped at 50 mₑ. A heavier mass is only rough, and the interpolation's noise can make it far too light.", "In reality an actinide's 5f bands are much changed by spin–orbit coupling and by correlation, which are left out, so the figures for any edge that is made of them are only a rough guide.", "Coordinates of k are in the reciprocal axes of the conventional cell.", "The remaining notes are on the crystal's structure and ground state.", "Where empty 5f levels set the gap, that in r²SCAN can be far narrower than a hybrid functional's, and we haven't tested it against measurement.", "With spin–orbit coupling a gap in r²SCAN is usually too narrow, so it needn't be nearer the real one than the gap without."], "caution": "Some of these results are doubtful; see the notes after them.", "structure": {"cell": {"a": 8.391}, "sites": [["Ba", "8c", 0.25, 0.25, 0.25], ["Mg", "4a", 0, 0, 0], ["U", "4b", 0.5, 0.5, 0.5], ["O", "24e", 0.2518, 0, 0]], "relaxed_in": "r²SCAN", "starting_structure": "a calculated one from the Materials Project"}, "values": {"electron_mass_mₑ": "over 50", "electron_density_of_states_mass_mₑ": "over 50", "conduction_bottom_at": "L", "distance_to_the_next_conduction_band_eV": 0.83, "hole_mass_mₑ": 4.8, "hole_density_of_states_mass_mₑ": 20, "effective_density_of_valence_states_at_300_K_per_cm3": 2.2e+21, "valence_top_at": "near k = (0.65, 0.65, 0)", "distance_to_the_next_valence_band_eV": 0.0}, "ground_state": {"method": "r²SCAN", "program": "dft", "energy_above_hull_meV_per_atom": 0, "magnetic_order": "none"}, "notes_on_the_results": {"notes": ["Electrons, whose edge lies at L: 670 mₑ in all directions. Their density-of-states mass, with all bands and valleys, is 56 mₑ. At the edge's own wavevector, the next band lies 0.83 eV higher. Among the states within 0.1 eV of the edge, that vertical distance is no smaller.", "With spin–orbit coupling the conduction bottom is at X, so the electrons' masses may differ from these."], "on_the_method": {"known_error": "We have no test on bands as narrow as its electrons' and holes', whose masses depend strongly on the functional, and whose real carriers often hop as small polarons."}}, "run_times": {"this_property": ["r²SCAN single point with band energies, 3 runs (10 atoms, 4×4×4 k-mesh): from 5 s (bands at 20 k-points) to 7 s (bands at 122 k-points) on 4 vCPUs (AMD EPYC), summing to 18 s.", "r²SCAN single point with band energies, 2 runs (10 atoms, 4×4×4 k-mesh, bands at 320 k-points): 8 to 9 s each on 16 vCPUs (AMD EPYC).", "BoltzTraP2, band interpolation and Boltzmann transport (10 atoms, 5 bands, 187 irreducible k-points): 7 s on 4 vCPUs (AMD EPYC).", "Together these used 6.2 vCPU-minutes."]}}